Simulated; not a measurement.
{"formula": "Hg2I3Cl", "space_group": "Pmm2", "property": "effective masses", "method": {"name": "r²SCAN+rVV10 without spin–orbit coupling or phonons, as the bare bands' conductivity masses, averaged over each edge's carriers at 300 K", "program": "The DFT code and BoltzTraP2 26.3.1", "known_error": "In our tests against HSE06 with spin–orbit coupling, r²SCAN's mean masses were 8% off for the electrons of 12 semiconductors and 13% off for the holes of nine, which were mostly too light."}, "notes": ["The layers lie in the ab plane.", "A carrier's mass is the harmonic mean over directions.", "The distance to the next band is the least at one k-point, among the states within 0.1 eV of the edge.", "Spin–orbit coupling on its heavy atoms can change the masses markedly.", "The remaining notes are on the crystal's structure and ground state.", "The gap of a halide in r²SCAN+rVV10 is typically 25 to 35% too narrow, by our tests.", "With spin–orbit coupling a gap in r²SCAN+rVV10 is usually too narrow, so it needn't be nearer the real one than the gap without."], "caution": "The crystal's structure or ground state is in some doubt; see the notes after the results.", "structure": {"cell": {"a": 4.332, "b": 4.441, "c": 11.464}, "sites": [["Hg", "1a", 0, 0, 0], ["Hg", "1d", 0.5, 0.5, 0.4642], ["I", "1b", 0, 0.5, 0.309], ["I", "1b", 0, 0.5, 0.8521], ["I", "1c", 0.5, 0, 0.617], ["Cl", "1c", 0.5, 0, 0.1199]], "relaxed_in": "r²SCAN+rVV10", "starting_structure": "a calculated one from the Open Quantum Materials Database"}, "values": {"electron_mass_mₑ": 0.23, "electron_masses_by_direction_mₑ": {"along b": 0.19, "along a": 0.24, "along c": 0.27}, "electron_mass_within_layers_mₑ": 0.22, "electron_density_of_states_mass_mₑ": 0.22, "effective_density_of_conduction_states_at_300_K_per_cm3": 2.7e+18, "conduction_bottom_at": "Γ", "distance_to_the_next_conduction_band_eV": 1.28, "hole_mass_mₑ": 0.9, "hole_masses_by_direction_mₑ": {"along a": 0.37, "along c": 2.5, "along b": 4.5}, "hole_mass_within_layers_mₑ": 0.69, "hole_density_of_states_mass_mₑ": 1.4, "effective_density_of_valence_states_at_300_K_per_cm3": 4.1e+19, "valence_top_at": "Γ", "distance_to_the_next_valence_band_eV": 0.05}, "ground_state": {"method": "r²SCAN+rVV10", "program": "dft", "energy_above_hull_meV_per_atom": 26, "magnetic_order": "none"}, "notes_on_the_results": {"notes": ["The remaining notes are on the crystal's structure and ground state.", "The crystal's relaxation moved far from the starting structure."]}, "run_times": {"this_property": ["r²SCAN+rVV10 single point with band energies (6 atoms, 48 k-points, bands at 54 k-points): 15 s on 4 vCPUs (Intel Xeon).", "r²SCAN+rVV10 single point with band energies, 5 runs (6 atoms, 48 k-points): from 8 s (bands at 168 k-points) to 15 s (bands at 320 k-points) on 16 vCPUs (Intel Xeon), summing to 58 s.", "BoltzTraP2, band interpolation and Boltzmann transport (6 atoms, 4 bands, 598 irreducible k-points): 16 s on 4 vCPUs (Intel Xeon).", "Together these used 18 vCPU-minutes."]}}